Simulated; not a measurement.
{"formula": "HfFe2Pd9", "space_group": "P4/mmm", "property": "magnetic moments under pressure", "method": {"name": "r²SCAN, from cells of slightly less and more volume with the shape and atoms relaxed, at 0 K", "program": "dft", "known_error": "In our tests of r²SCAN on three strongly magnetic metals, the net moment's fall with pressure was within 12% of the measured one in two of them, but three times too small in YFe₂, and in 29 crystals whose d ln m/d ln V was 1 or more, another meta-GGA found no magnetic order in half, and typically differed by a factor of two in the rest."}, "notes": ["The values leave out spin–orbit coupling.", "The remaining notes are on the crystal's structure and ground state.", "r²SCAN puts the magnetic metals Cr, Fe and Co too low in energy beside many of their compounds, so one that has been made can seem unstable, most of all where that element is among its competing phases.", "r²SCAN can give a metal moments that are too large, or that the real one lacks, and can choose the wrong order."], "values": {"log_moment_slope_with_log_volume": 0.06, "hydrostatic_bulk_modulus_GPa": 187}, "structure": {"cell": {"a": 3.913, "c": 11.678}, "sites": [["Hf", "1a", 0, 0, 0], ["Fe", "2g", 0, 0, 0.3391], ["Pd", "1c", 0.5, 0.5, 0], ["Pd", "2e", 0, 0.5, 0.5], ["Pd", "2h", 0.5, 0.5, 0.3358], ["Pd", "4i", 0, 0.5, 0.1723]], "relaxed_in": "r²SCAN", "starting_structure": "a calculated one from the Alexandria database"}, "ground_state": {"method": "r²SCAN", "program": "dft", "energy_above_hull_meV_per_atom": 11, "magnetic_order": "ferromagnetic"}, "notes_on_the_results": {"notes": ["With 2% less and more volume (steps of 0.02 in ln V), and the shape and atoms relaxed, in the same magnetic order, the pressure changes by +3.93 and −3.54 GPa, which is a bulk modulus of 187 GPa. Each 1% of volume changes a by 0.34% and c by 0.33%.", "The integral of the spin density's size, which is 0.82 μB per atom, changes by −0.15% when squeezed and by +0.11% when stretched, so d ln m/d ln V is 0.06. The net moment changes by −0.005 and 0.000 μB per formula unit."]}, "run_times": {"this_property": ["r²SCAN relaxation in a fixed cell, 5 runs (12 atoms, 486 k-points, spin-polarised): from 24 s (1 step) to 37 s (3 steps) on 16 vCPUs (Intel Xeon), summing to 2.5 min."]}}